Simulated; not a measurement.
{"formula": "Gd2WO6", "space_group": "P2_12_12_1", "property": "Raman spectrum", "method": {"name": "harmonic modes at Γ, from force constants by displacements in r²SCAN, and Born charges and Raman tensors by perturbation theory in PBEsol, with Placzek's formula for a powder's areas at 532 nm and 300 K, off resonance", "program": "The DFT code, with our own scripts for the modes, their symmetries and their areas", "known_error": "In our tests on 11 magnets with a gap, ten of them with a U, half of 62 measured Raman lines were met within 1.2%, and nine in ten within 3.8%."}, "notes": ["Strongest means of largest area. Widths aren't calculated, and a narrow line may stand taller.", "At third order the DFT code takes a magnet only in a GGA without a U, whose gap is usually far too narrow, and the response may then be several times too large. So the lines' areas, the permittivity and any longitudinal frequency are unsettled, and nothing that rests on them counts as a value.", "Only a few kinds of bond are examined in naming a mode's motion, so it may also stretch others.", "Polar modes are given at their transverse frequencies, with only the Raman area that is scattered within about 15 cm⁻¹ of those. Their longitudinal and oblique waves scatter at other frequencies, and are left out of the lines, the total and the shares.", "Scattering by magnons is left out.", "The values leave out spin–orbit coupling.", "The remaining notes are on the crystal's structure and ground state.", "A real form can lie above another if it is made at high pressure or temperature. DFT can also misrank two forms, as r²SCAN puts rutile above anatase, and hcp Co above bcc.", "In a wide-gap oxide of Ti, V, Nb, Ta, Mo or W, the gap in r²SCAN is typically 0 to 15% below the measured edge of absorption, by our tests.", "r²SCAN can choose the wrong magnetic order, or give one to a crystal that really has none."], "caution": "The crystal's structure or ground state is in some doubt; see the notes after the results.", "structure": {"cell": {"a": 5.286, "b": 9.15, "c": 10.015}, "sites": [["Gd", "4a", 0.0218, 0.1037, 0.4648], ["Gd", "4a", 0.0342, 0.2194, 0.8711], ["W", "4a", 0.0405, 0.4954, 0.3482], ["O", "4a", 0.077, 0.8464, 0.0288], ["O", "4a", 0.1731, 0.9519, 0.2924], ["O", "4a", 0.1872, 0.6364, 0.8201], ["O", "4a", 0.1897, 0.6383, 0.2379], ["O", "4a", 0.226, 0.112, 0.0668], ["O", "4a", 0.2495, 0.5897, 0.492]], "relaxed_in": "r²SCAN", "starting_structure": "a calculated one from the Materials Project"}, "values": {"lines_allowed_by_symmetry": 105, "strongest_line_cm-1": null, "strongest_line_percent_of_area": null, "strongest_line_efficiency_1e-9_per_cm_per_sr": null, "total_efficiency_1e-9_per_cm_per_sr": null, "lines": [{"frequency_cm-1": 62, "symmetry": "A", "area_percent_of_strongest": null, "kinetic_energy_and_motion": "Gd 49%, W 37%"}, {"frequency_cm-1": 65, "symmetry": "B1", "area_percent_of_strongest": null, "kinetic_energy_and_motion": "Gd 60%, W 33%"}, {"frequency_cm-1": 73, "symmetry": "A", "area_percent_of_strongest": null, "kinetic_energy_and_motion": "Gd 59%, W 31%"}, {"frequency_cm-1": 75, "symmetry": "B1", "area_percent_of_strongest": null, "kinetic_energy_and_motion": "Gd 45%, W 45%"}, {"frequency_cm-1": 77, "symmetry": "B2", "area_percent_of_strongest": null, "kinetic_energy_and_motion": "Gd 43%, W 37%, O 19%"}, {"frequency_cm-1": 86, "symmetry": "A", "area_percent_of_strongest": null, "kinetic_energy_and_motion": "Gd 61%, W 32%"}, {"frequency_cm-1": 89, "symmetry": "B1", "area_percent_of_strongest": null, "kinetic_energy_and_motion": "Gd 74%"}, {"frequency_cm-1": 93, "symmetry": "B3", "area_percent_of_strongest": null, "kinetic_energy_and_motion": "Gd 74%, O 17%"}, {"frequency_cm-1": 95, "symmetry": "B2", "area_percent_of_strongest": null, "kinetic_energy_and_motion": "Gd 70%, W 23%"}, {"frequency_cm-1": 97, "symmetry": "B2", "area_percent_of_strongest": null, "kinetic_energy_and_motion": "Gd 82%"}, {"frequency_cm-1": 98, "symmetry": "A", "area_percent_of_strongest": null, "kinetic_energy_and_motion": "Gd 81%"}, {"frequency_cm-1": 102, "symmetry": "B3", "area_percent_of_strongest": null, "kinetic_energy_and_motion": "Gd 89%"}, {"frequency_cm-1": 104, "symmetry": "A", "area_percent_of_strongest": null, "kinetic_energy_and_motion": "Gd 91%"}, {"frequency_cm-1": 113, "symmetry": "B3", "area_percent_of_strongest": null, "kinetic_energy_and_motion": "Gd 73%, W 21%"}, {"frequency_cm-1": 115, "symmetry": "B3", "area_percent_of_strongest": null, "kinetic_energy_and_motion": "Gd 65%, W 21%"}, {"frequency_cm-1": 122, "symmetry": "B1", "area_percent_of_strongest": null, "kinetic_energy_and_motion": "Gd 86%"}, {"frequency_cm-1": 132, "symmetry": "A", "area_percent_of_strongest": null, "kinetic_energy_and_motion": "Gd 85%"}, {"frequency_cm-1": 133, "symmetry": "B2", "area_percent_of_strongest": null, "kinetic_energy_and_motion": "Gd 77%"}, {"frequency_cm-1": 136, "symmetry": "B3", "area_percent_of_strongest": null, "kinetic_energy_and_motion": "W 48%, O 42%"}, {"frequency_cm-1": 136, "symmetry": "A", "area_percent_of_strongest": null, "kinetic_energy_and_motion": "O 48%, Gd 30%, W 23%"}, {"frequency_cm-1": 145, "symmetry": "B1", "area_percent_of_strongest": null, "kinetic_energy_and_motion": "Gd 44%, O 34%, W 23%"}, {"frequency_cm-1": 152, "symmetry": "B2", "area_percent_of_strongest": null, "kinetic_energy_and_motion": "Gd 43%, W 31%, O 26%"}, {"frequency_cm-1": 153, "symmetry": "B1", "area_percent_of_strongest": null, "kinetic_energy_and_motion": "O 52%, Gd 37%"}, {"frequency_cm-1": 155, "symmetry": "B3", "area_percent_of_strongest": null, "kinetic_energy_and_motion": "Gd 74%"}, {"frequency_cm-1": 162, "symmetry": "A", "area_percent_of_strongest": null, "kinetic_energy_and_motion": "O 56%, Gd 29%"}, {"frequency_cm-1": 163, "symmetry": "B3", "area_percent_of_strongest": null, "kinetic_energy_and_motion": "O 45%, W 33%, Gd 22%"}, {"frequency_cm-1": 165, "symmetry": "B2", "area_percent_of_strongest": null, "kinetic_energy_and_motion": "Gd 78%"}, {"frequency_cm-1": 167, "symmetry": "B1", "area_percent_of_strongest": null, "kinetic_energy_and_motion": "O 63%, Gd 25%"}, {"frequency_cm-1": 167, "symmetry": "B3", "area_percent_of_strongest": null, "kinetic_energy_and_motion": "Gd 58%, W 24%, O 18%"}, {"frequency_cm-1": 169, "symmetry": "B2", "area_percent_of_strongest": null, "kinetic_energy_and_motion": "Gd 55%, W 25%, O 20%"}, {"frequency_cm-1": 175, "symmetry": "A", "area_percent_of_strongest": null, "kinetic_energy_and_motion": "O 41%, Gd 35%, W 23%"}, {"frequency_cm-1": 178, "symmetry": "B1", "area_percent_of_strongest": null, "kinetic_energy_and_motion": "Gd 56%, W 25%, O 18%"}, {"frequency_cm-1": 183, "symmetry": "B2", "area_percent_of_strongest": null, "kinetic_energy_and_motion": "Gd 48%, W 28%, O 23%"}, {"frequency_cm-1": 183, "symmetry": "B1", "area_percent_of_strongest": null, "kinetic_energy_and_motion": "Gd 73%, O 20%"}, {"frequency_cm-1": 186, "symmetry": "B2", "area_percent_of_strongest": null, "kinetic_energy_and_motion": "O 72%, Gd 20%"}, {"frequency_cm-1": 194, "symmetry": "A", "area_percent_of_strongest": null, "kinetic_energy_and_motion": "O 42%, Gd 33%, W 24%"}, {"frequency_cm-1": 200, "symmetry": "B3", "area_percent_of_strongest": null, "kinetic_energy_and_motion": "Gd 55%, W 25%, O 20%"}, {"frequency_cm-1": 217, "symmetry": "B3", "area_percent_of_strongest": null, "kinetic_energy_and_motion": "O 87%"}, {"frequency_cm-1": 226, "symmetry": "A", "area_percent_of_strongest": null, "kinetic_energy_and_motion": "O 74%, Gd 15%"}, {"frequency_cm-1": 237, "symmetry": "A", "area_percent_of_strongest": null, "kinetic_energy_and_motion": "O 63%, W 23%"}, {"frequency_cm-1": 237, "symmetry": "B1", "area_percent_of_strongest": null, "kinetic_energy_and_motion": "O 79%"}, {"frequency_cm-1": 243, "symmetry": "B2", "area_percent_of_strongest": null, "kinetic_energy_and_motion": "O 78%"}, {"frequency_cm-1": 250, "symmetry": "B3", "area_percent_of_strongest": null, "kinetic_energy_and_motion": "O 82%"}, {"frequency_cm-1": 252, "symmetry": "B2", "area_percent_of_strongest": null, "kinetic_energy_and_motion": "O 72%, W 22%"}, {"frequency_cm-1": 254, "symmetry": "B1", "area_percent_of_strongest": null, "kinetic_energy_and_motion": "O 74%, W 15%; turns WO₆ groups"}, {"frequency_cm-1": 278, "symmetry": "B2", "area_percent_of_strongest": null, "kinetic_energy_and_motion": "O 83%; bends WO₆ groups"}, {"frequency_cm-1": 278, "symmetry": "A", "area_percent_of_strongest": null, "kinetic_energy_and_motion": "O 89%; bends WO₆ groups"}, {"frequency_cm-1": 280, "symmetry": "B3", "area_percent_of_strongest": null, "kinetic_energy_and_motion": "O 86%; bends WO₆ groups"}, {"frequency_cm-1": 280, "symmetry": "B1", "area_percent_of_strongest": null, "kinetic_energy_and_motion": "O 68%, W 22%; bends WO₆ groups"}, {"frequency_cm-1": 289, "symmetry": "A", "area_percent_of_strongest": null, "kinetic_energy_and_motion": "O 91%; bends WO₆ groups"}, {"frequency_cm-1": 293, "symmetry": "B1", "area_percent_of_strongest": null, "kinetic_energy_and_motion": "O 96%; bends WO₆ groups"}, {"frequency_cm-1": 295, "symmetry": "B3", "area_percent_of_strongest": null, "kinetic_energy_and_motion": "O 88%; bends WO₆ groups"}, {"frequency_cm-1": 296, "symmetry": "B2", "area_percent_of_strongest": null, "kinetic_energy_and_motion": "O 97%; bends WO₆ groups"}, {"frequency_cm-1": 315, "symmetry": "B2", "area_percent_of_strongest": null, "kinetic_energy_and_motion": "O 99%; bends WO₆ groups"}, {"frequency_cm-1": 318, "symmetry": "B1", "area_percent_of_strongest": null, "kinetic_energy_and_motion": "O 95%; bends WO₆ groups"}, {"frequency_cm-1": 320, "symmetry": "B3", "area_percent_of_strongest": null, "kinetic_energy_and_motion": "O 99%; bends WO₆ groups"}, {"frequency_cm-1": 327, "symmetry": "A", "area_percent_of_strongest": null, "kinetic_energy_and_motion": "O 98%; bends WO₆ groups"}, {"frequency_cm-1": 338, "symmetry": "B2", "area_percent_of_strongest": null, "kinetic_energy_and_motion": "O 92%; bends WO₆ groups"}, {"frequency_cm-1": 346, "symmetry": "B1", "area_percent_of_strongest": null, "kinetic_energy_and_motion": "O 79%, W 19%; bends WO₆ groups"}, {"frequency_cm-1": 348, "symmetry": "B3", "area_percent_of_strongest": null, "kinetic_energy_and_motion": "O 95%; stretches Gd–O"}, {"frequency_cm-1": 351, "symmetry": "A", "area_percent_of_strongest": null, "kinetic_energy_and_motion": "O 92%; bends WO₆ groups"}, {"frequency_cm-1": 368, "symmetry": "A", "area_percent_of_strongest": null, "kinetic_energy_and_motion": "O 89%; bends WO₆ groups"}, {"frequency_cm-1": 370, "symmetry": "B1", "area_percent_of_strongest": null, "kinetic_energy_and_motion": "O 89%; bends WO₆ groups"}, {"frequency_cm-1": 371, "symmetry": "B2", "area_percent_of_strongest": null, "kinetic_energy_and_motion": "O 94%; bends WO₆ groups"}, {"frequency_cm-1": 376, "symmetry": "A", "area_percent_of_strongest": null, "kinetic_energy_and_motion": "O 86%; bends WO₆ groups"}, {"frequency_cm-1": 392, "symmetry": "B3", "area_percent_of_strongest": null, "kinetic_energy_and_motion": "O 99%; bends WO₆ groups"}, {"frequency_cm-1": 419, "symmetry": "B1", "area_percent_of_strongest": null, "kinetic_energy_and_motion": "O 97%; bends WO₆ groups"}, {"frequency_cm-1": 423, "symmetry": "B2", "area_percent_of_strongest": null, "kinetic_energy_and_motion": "O 93%; bends WO₆ groups"}, {"frequency_cm-1": 427, "symmetry": "B3", "area_percent_of_strongest": null, "kinetic_energy_and_motion": "O 94%; bends WO₆ groups"}, {"frequency_cm-1": 437, "symmetry": "B1", "area_percent_of_strongest": null, "kinetic_energy_and_motion": "O 94%; bends WO₆ groups"}, {"frequency_cm-1": 451, "symmetry": "A", "area_percent_of_strongest": null, "kinetic_energy_and_motion": "O 98%; bends WO₆ groups"}, {"frequency_cm-1": 463, "symmetry": "B2", "area_percent_of_strongest": null, "kinetic_energy_and_motion": "O 95%; bends WO₆ groups"}, {"frequency_cm-1": 465, "symmetry": "B3", "area_percent_of_strongest": null, "kinetic_energy_and_motion": "O 97%; bends WO₆ groups"}, {"frequency_cm-1": 484, "symmetry": "A", "area_percent_of_strongest": null, "kinetic_energy_and_motion": "O 97%; bends WO₆ groups"}, {"frequency_cm-1": 492, "symmetry": "B2", "area_percent_of_strongest": null, "kinetic_energy_and_motion": "O 97%; bends WO₆ groups"}, {"frequency_cm-1": 497, "symmetry": "B1", "area_percent_of_strongest": null, "kinetic_energy_and_motion": "O 99%; bends WO₆ groups"}, {"frequency_cm-1": 500, "symmetry": "B3", "area_percent_of_strongest": null, "kinetic_energy_and_motion": "O 98%; stretches W–O antisymmetrically"}, {"frequency_cm-1": 512, "symmetry": "A", "area_percent_of_strongest": null, "kinetic_energy_and_motion": "O 99%; bends WO₆ groups"}, {"frequency_cm-1": 519, "symmetry": "B3", "area_percent_of_strongest": null, "kinetic_energy_and_motion": "O 100%; bends WO₆ groups"}, {"frequency_cm-1": 528, "symmetry": "B3", "area_percent_of_strongest": null, "kinetic_energy_and_motion": "O 98%; bends WO₆ groups"}, {"frequency_cm-1": 529, "symmetry": "B1", "area_percent_of_strongest": null, "kinetic_energy_and_motion": "O 99%; bends WO₆ groups"}, {"frequency_cm-1": 538, "symmetry": "A", "area_percent_of_strongest": null, "kinetic_energy_and_motion": "O 99%; bends WO₆ groups"}, {"frequency_cm-1": 550, "symmetry": "B2", "area_percent_of_strongest": null, "kinetic_energy_and_motion": "O 99%; stretches W–O antisymmetrically"}, {"frequency_cm-1": 554, "symmetry": "B2", "area_percent_of_strongest": null, "kinetic_energy_and_motion": "O 97%; bends WO₆ groups"}, {"frequency_cm-1": 555, "symmetry": "B1", "area_percent_of_strongest": null, "kinetic_energy_and_motion": "O 99%; stretches W–O antisymmetrically"}, {"frequency_cm-1": 579, "symmetry": "B3", "area_percent_of_strongest": null, "kinetic_energy_and_motion": "O 100%; stretches W–O antisymmetrically"}, {"frequency_cm-1": 580, "symmetry": "A", "area_percent_of_strongest": null, "kinetic_energy_and_motion": "O 94%; stretches W–O antisymmetrically"}, {"frequency_cm-1": 585, "symmetry": "B2", "area_percent_of_strongest": null, "kinetic_energy_and_motion": "O 99%; stretches Gd–O"}, {"frequency_cm-1": 590, "symmetry": "B1", "area_percent_of_strongest": null, "kinetic_energy_and_motion": "O 99%; stretches Gd–O"}, {"frequency_cm-1": 592, "symmetry": "A", "area_percent_of_strongest": null, "kinetic_energy_and_motion": "O 98%; stretches W–O antisymmetrically"}, {"frequency_cm-1": 613, "symmetry": "B1", "area_percent_of_strongest": null, "kinetic_energy_and_motion": "O 97%; stretches W–O antisymmetrically"}, {"frequency_cm-1": 615, "symmetry": "B2", "area_percent_of_strongest": null, "kinetic_energy_and_motion": "O 95%; stretches W–O antisymmetrically"}, {"frequency_cm-1": 618, "symmetry": "B3", "area_percent_of_strongest": null, "kinetic_energy_and_motion": "O 97%; stretches W–O antisymmetrically"}, {"frequency_cm-1": 622, "symmetry": "A", "area_percent_of_strongest": null, "kinetic_energy_and_motion": "O 97%; stretches W–O antisymmetrically"}, {"frequency_cm-1": 628, "symmetry": "B2", "area_percent_of_strongest": null, "kinetic_energy_and_motion": "O 98%; stretches W–O antisymmetrically"}, {"frequency_cm-1": 636, "symmetry": "B1", "area_percent_of_strongest": null, "kinetic_energy_and_motion": "O 95%; stretches W–O antisymmetrically"}, {"frequency_cm-1": 672, "symmetry": "B2", "area_percent_of_strongest": null, "kinetic_energy_and_motion": "O 94%; stretches W–O antisymmetrically"}, {"frequency_cm-1": 673, "symmetry": "A", "area_percent_of_strongest": null, "kinetic_energy_and_motion": "O 97%; stretches W–O antisymmetrically"}, {"frequency_cm-1": 694, "symmetry": "B1", "area_percent_of_strongest": null, "kinetic_energy_and_motion": "O 96%; stretches W–O antisymmetrically"}, {"frequency_cm-1": 708, "symmetry": "B3", "area_percent_of_strongest": null, "kinetic_energy_and_motion": "O 90%; stretches W–O antisymmetrically"}, {"frequency_cm-1": 739, "symmetry": "B3", "area_percent_of_strongest": null, "kinetic_energy_and_motion": "O 95%; stretches W–O"}, {"frequency_cm-1": 820, "symmetry": "B1", "area_percent_of_strongest": null, "kinetic_energy_and_motion": "O 99%; stretches W–O symmetrically"}, {"frequency_cm-1": 824, "symmetry": "A", "area_percent_of_strongest": null, "kinetic_energy_and_motion": "O 100%; stretches W–O symmetrically"}, {"frequency_cm-1": 828, "symmetry": "B2", "area_percent_of_strongest": null, "kinetic_energy_and_motion": "O 99%; stretches W–O symmetrically"}, {"frequency_cm-1": 834, "symmetry": "B3", "area_percent_of_strongest": null, "kinetic_energy_and_motion": "O 98%; stretches W–O"}], "optical_modes_by_where_symmetry_allows_them": {"Raman": "27A", "Raman and infrared": "26B1 + 26B2 + 26B3"}, "mean_electronic_permittivity_in_PBEsol": null}, "ground_state": {"method": "r²SCAN", "program": "dft", "energy_above_hull_meV_per_atom": 8, "magnetic_order": "antiferromagnetic", "kind_of_order_is_decided_in_this_method": false}, "notes_on_the_results": {"notes": ["By the unsettled areas, the line of largest area, at 824 cm⁻¹ and of symmetry A, has an efficiency of 395 × 10⁻⁹ per cm and steradian, and 24% of the area of all the transverse lines. Together, they have 1614 × 10⁻⁹ per cm and steradian.", "In the vibration at 824 cm⁻¹, with the largest move of an atom taken as 0.1 Å, the first-order changes of length include +0.05 to +0.10 Å for W–O (1.85 to 2.01 Å long, and changing most at 1.85) and −0.09 to 0.00 Å for Gd–O (2.26 to 2.59 Å long, and changing most at 2.34).", "For the three strongest lines by the unsettled areas, the sites with at least 15% of the kinetic energy are: O2 (35%) and O4 (17%) in the A line at 824 cm⁻¹; O1 (43%) and O3 (27%) in the A line at 484 cm⁻¹; O6 (36%), O4 (32%) and O1 (22%) in the A line at 538 cm⁻¹. An element's sites are numbered in the structure's order.", "A separate calculation of its harmonic spectrum, by frozen waves, found no imaginary mode at its own wavevectors.", "The remaining notes are on the crystal's structure and ground state.", "The crystal lies 8 meV per atom above another structure of this formula, one built by analogy with a form of Sm₂WO₆, in space group P2/c.", "The magnetic order is undecided, since the lowest states are too close to rank with confidence."]}, "run_times": {"this_property": ["r²SCAN finite-difference Γ-point phonons with their ground state (36 atoms, 24 k-points, spin-polarised): 48 min on 16 vCPUs (AMD EPYC).", "PBEsol single point, 2 runs (36 atoms, 24 k-points, spin-polarised): 52 to 53 s each on 4 vCPUs (AMD EPYC).", "PBEsol single point (36 atoms, 90 k-points, spin-polarised): 57 s on 16 vCPUs (AMD EPYC).", "PBEsol DFPT Raman tensors and χ⁽²⁾ with their ground state (36 atoms, 12 k-points, 96-point k-mesh for the field's response in a reduced basis, spin-polarised): 67 min on 32 vCPUs (AMD EPYC).", "PBEsol DFPT permittivity and Born charges with their ground state (36 atoms, 24 k-points, further k-points of its own for the field's response, spin-polarised): 2.3 min on 16 vCPUs (AMD EPYC).", "PBEsol single point with band energies, 3 runs (36 atoms, 90 k-points, spin-polarised): from 70 s (bands at 20 k-points) to 2.3 min (bands at 76 k-points) on 16 vCPUs (AMD EPYC), summing to 5.0 min.", "Together these used 51 vCPU-hours."]}}